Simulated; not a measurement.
{"formula": "LaRhIrO6", "space_group": "P-31c", "property": "magnetic ground state among collinear orders", "method": {"name": "r²SCAN", "program": "dft", "known_error": "On insulators without a U in our tests, it told rightly whether a magnet has a net moment or is an antiferromagnet in 124 of 135, missed measured ordered moments by 0.4 μB on average, and gave an order to 9 of 22 that really have none. Its competing phases and elements may have used one too. Put on one zero, their energies agreed within 0.13 meV per atom in nine of ten, but about one magnetic run in fifty ended in another state."}, "notes": ["The moments are spins alone, and a site's is that within a sphere whose radius is about 0.4 of its atom's shortest bond. That holds only a third to three quarters of a 4d or 5d ion's spin.", "The values with spin–orbit coupling rest on a further run, with no atom moved and the spins started along c. All the others leave it out.", "The magnetic orders were compared without spin–orbit coupling, which is strong on Rh and Ir, and can change which is lowest."], "caution": "Some of these results are doubtful; see the notes after them.", "values": {"magnetic_order": "antiferromagnetic", "kind_of_order_is_decided_in_this_method": true, "net_moment_μB_per_formula_unit": 0.0, "site_moments_μB": {"Rh": [0.37, -0.37], "Ir": [0.89, -0.89], "O": [0.17, -0.17]}, "with_spin_orbit": {"sizes_of_spin_moments_μB": {"Rh": 0.36, "Ir": 0.8, "O": 0.16}}, "without_it_on_the_same_k_points": {"sizes_of_spin_moments_μB": {"Rh": 0.37, "Ir": 0.89, "O": 0.17}}, "list_of_orders": [{"order": "the ground state's order (spins opposed in all of the Ir–Rh pairs at 5.14 Å, none of the Ir–Ir pairs at 5.22 Å and all at 5.96 Å)", "energy_meV_per_magnetic_atom": -8.0}, {"order": "spins opposed in half of the Ir–Rh pairs at 5.14 Å, none of the Ir–Ir pairs at 5.22 Å and half at 5.96 Å", "energy_meV_per_magnetic_atom": -4.2}, {"order": "parallel spins", "energy_meV_per_magnetic_atom": 0}]}, "structure": {"cell": {"a": 5.223, "c": 10.284}, "sites": [["La", "2b", 0, 0, 0], ["Rh", "2c", "1/3", "2/3", 0.25], ["Ir", "2d", "2/3", "1/3", 0.25], ["O", "12i", 0.007, 0.3706, 0.6461]], "relaxed_in": "r²SCAN", "starting_structure": "a calculated one from the Alexandria database"}, "ground_state": {"method": "r²SCAN", "program": "dft", "energy_above_hull_meV_per_atom": 47}, "notes_on_the_results": {"notes": ["By their coarse meshes of k-points, the list's energies can be several meV off.", "Spins are parallel out to 3.02 Å, and opposed in all of the Ir–Rh pairs at 5.14 Å and in none of the Ir–Ir pairs at 5.22 Å. The spins form alternating (001) layers, 5.1 Å apart.", "This is the lowest state found from 15 collinear starts. The list's distances and energies, per Rh or Ir atom, are from rougher runs with fewer k-points, on the structure relaxed from parallel spins. With the full k-points, and relaxed only where that promised a gain, this state lies 7.8 meV per Rh or Ir atom below parallel spins. Relaxing this order promised next to no gain, so its structure is the one to which the parallel start relaxed. The list leaves out further states, from +24 up. In the list, the state at 0 is a metal.", "Without a U, the gap in r²SCAN of a compound with moments on an open d shell can be several times too narrow."]}}